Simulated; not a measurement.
{"material": "amorphous AlBO₃ on 4H-SiC", "family": "amorphous insulators on GaN and silicon carbide", "design": {"channel": "4H-SiC", "host": "Al", "guest": "B", "share": 0.5, "nitrogen": 0}, "what": "one cell of amorphous AlBO₃", "formula": "Al26B26O78", "method": "Quenched from the melt with the learned potential PET-MAD, which also gave the vibrations, and relaxed with its cell in r²SCAN (our DFT code). The gap with vibrations is from one snapshot, so its difference from the gap at rest is noisy. A gap is at Γ. It passes over one filled level for every 20 anions, and up to as many empty ones that are spread over fewer than ten atoms. The optical permittivity is from r²SCAN in VASP.", "check_against_measurements": {"summary": "Barriers for holes were compared with 18 photoemission values from three groups, mostly of simple oxides on GaN. A change of insulator within one group's values was 0.63 eV off, against 1.03 eV for predicting no change, but among the metal oxides alone it was hardly better than predicting no change. Barriers for electrons failed the same check (1.6 eV off, no better than no change), and oxynitrides, the interface's own dipole and the other properties are unchecked.", "properties": {"barrier for holes": {"bar": "missed, with an error in a change of 0.63 eV, where 0.5 was allowed and predicting no change gives 1.03", "least_change_taken_as_resolved": "0.65 eV"}}, "failed": {"barrier for electrons": "an error in a change of 1.63 eV, against a bar of 0.50 and 1.60 for predicting no change"}}, "known_limit": "Against 12 measured cases on GaN and SiC, ten of this method's conduction edges were within about 0.8 eV, as often high as low. MgO's was about 3 eV too low, and that of an oxide of Al and Ti 1.5 eV too high. So a change in the barrier for electrons between insulators was no better than predicting none.", "caveats": ["By our own rule, a cell is partly crystallised if its cations' strongest Bragg peak is over half a perfect crystal's. Glassy ones have 0.15 to 0.4 of it, and some lie between.", "The hybrid's gaps of these glasses can miss those of real films by about 2 eV either way. Silica's is 9.9 eV against a measured 8.9 (Afanas'ev and Stesmans, 2000), and MgO's barriers on GaN are 2.3 eV for holes and 0.1 for electrons, against a measured 1.2 and 2.8 (Supardan and colleagues, 2019)."], "quench_ps": 13.8, "partly_crystallised": false, "density_g_cm3": 2.15, "optical_permittivity_zz": 2.233, "gap_ev": {"r2scan": 4.768, "hse06": 5.873, "dielectric_dependent_pbe0": 8.626, "dielectric_dependent_pbe0_with_vibrations": 8.315}, "cations": {"Al": {"anions_around": 4.385, "median_bond_angstrom": 1.804}, "B": {"anions_around": 3.077, "median_bond_angstrom": 1.375}}, "largest_force_left_ev_angstrom": 0.063, "structure_from_learned_potential": {"lattice_angstrom": [[11.987, 0.0, 0.0], [0.0, 11.987, 0.0], [0.0, 0.0, 11.987]], "sites_fractional": [["O", 0.6545, 0.3156, 0.6053], ["O", 0.6839, 0.6675, 0.4057], ["O", 0.2212, 0.019, 0.1605], ["O", 0.8547, 0.6102, 0.3298], ["Al", 0.6554, 0.9204, 0.5456], ["O", 0.1469, 0.9505, 0.7018], ["O", 0.2496, 0.7782, 0.8284], ["O", 0.9799, 0.0751, 0.6108], ["O", 0.2126, 0.1156, 0.8287], ["Al", 0.9793, 0.6462, 0.5953], ["B", 0.4439, 0.4353, 0.0399], ["B", 0.3986, 0.7186, 0.3325], ["B", 0.0888, 0.4926, 0.1523], ["B", 0.6967, 0.3637, 0.6937], ["Al", 0.7728, 0.4691, 0.8451], ["Al", 0.5176, 0.6163, 0.9093], ["O", 0.1488, 0.5912, 0.1465], ["O", 0.9997, 0.0835, 0.8513], ["Al", 0.8383, 0.3304, 0.4269], ["Al", 0.0534, 0.1938, 0.5411], ["O", 0.952, 0.5107, 0.6316], ["O", 0.1811, 0.9585, 0.439], ["O", 0.4972, 0.4238, 0.4331], ["O", 0.7679, 0.6119, 0.8015], ["Al", 0.0822, 0.0836, 0.7287], ["B", 0.2306, 0.0726, 0.4438], ["O", 0.5162, 0.991, 0.569], ["O", 0.6113, 0.6378, 0.0186], ["O", 0.7016, 0.7132, 0.6424], ["O", 0.327, 0.5016, 0.5544], ["O", 0.267, 0.7918, 0.5728], ["Al", 0.5917, 0.2603, 0.0618], ["O", 0.9934, 0.0065, 0.0997], ["O", 0.558, 0.082, 0.3479], ["B", 0.0029, 0.7642, 0.9491], ["B", 0.251, 0.0492, 0.9157], ["O", 0.7395, 0.4912, 0.9978], ["B", 0.5356, 0.0018, 0.684], ["O", 0.8561, 0.6887, 0.5076], ["O", 0.2631, 0.2465, 0.2092], ["Al", 0.8601, 0.7427, 0.8246], ["B", 0.8087, 0.7571, 0.6052], ["O", 0.5141, 0.7155, 0.326], ["O", 0.077, 0.2661, 0.8918], ["O", 0.2753, 0.403, 0.3468], ["O", 0.224, 0.5917, 0.8956], ["Al", 0.9967, 0.3438, 0.9892], ["O", 0.7359, 0.307, 0.081], ["B", 0.2703, 0.323, 0.2806], ["O", 0.3047, 0.0556, 0.5549], ["O", 0.9232, 0.6852, 0.9448], ["O", 0.1811, 0.9608, 0.947], ["B", 0.5438, 0.1173, 0.2392], ["O", 0.4519, 0.1117, 0.1776], ["B", 0.248, 0.5096, 0.8083], ["O", 0.9714, 0.1904, 0.0248], ["O", 0.3655, 0.2699, 0.8173], ["Al", 0.4925, 0.3564, 0.8234], ["O", 0.1258, 0.2177, 0.6733], ["O", 0.3409, 0.815, 0.3212], ["Al", 0.3738, 0.4958, 0.4153], ["Al", 0.3132, 0.1038, 0.2192], ["O", 0.905, 0.4088, 0.098], ["O", 0.5076, 0.3698, 0.1026], ["O", 0.624, 0.927, 0.7066], ["O", 0.5729, 0.6343, 0.776], ["O", 0.6455, 0.3887, 0.7953], ["B", 0.2979, 0.6967, 0.8812], ["Al", 0.225, 0.5285, 0.0283], ["O", 0.8712, 0.1399, 0.1882], ["O", 0.327, 0.0875, 0.3667], ["Al", 0.2009, 0.8389, 0.3499], ["B", 0.1776, 0.7277, 0.5387], ["O", 0.856, 0.3575, 0.2782], ["O", 0.7537, 0.8418, 0.8337], ["O", 0.9332, 0.6671, 0.1654], ["B", 0.602, 0.7474, 0.3875], ["B", 0.9431, 0.104, 0.1107], ["O", 0.7988, 0.8743, 0.5755], ["Al", 0.4349, 0.1455, 0.8667], ["Al", 0.1232, 0.9373, 0.0998], ["Al", 0.1447, 0.8745, 0.8281], ["O", 0.1204, 0.8358, 0.2251], ["O", 0.3537, 0.0666, 0.9559], ["O", 0.1171, 0.6701, 0.6158], ["O", 0.395, 0.6882, 0.9329], ["B", 0.7933, 0.6533, 0.415], ["O", 0.0271, 0.4563, 0.239], ["O", 0.3364, 0.5402, 0.7464], ["O", 0.1376, 0.7346, 0.4317], ["Al", 0.6436, 0.1528, 0.4501], ["B", 0.8424, 0.6298, 0.2175], ["O", 0.1552, 0.1582, 0.4464], ["Al", 0.7666, 0.2327, 0.2222], ["B", 0.802, 0.391, 0.0305], ["O", 0.4867, 0.0683, 0.7559], ["O", 0.8048, 0.4077, 0.7014], ["O", 0.0085, 0.8277, 0.8532], ["B", 0.0181, 0.1673, 0.9178], ["O", 0.8089, 0.4478, 0.5055], ["B", 0.6756, 0.6562, 0.7375], ["O", 0.3452, 0.4752, 0.0752], ["O", 0.8616, 0.3711, 0.9209], ["O", 0.6142, 0.8502, 0.43], ["O", 0.5431, 0.2326, 0.9242], ["O", 0.1071, 0.4327, 0.053], ["O", 0.7257, 0.0587, 0.527], ["O", 0.7313, 0.2396, 0.373], ["O", 0.4784, 0.4657, 0.9274], ["Al", 0.0642, 0.7192, 0.165], ["Al", 0.5212, 0.3428, 0.5457], ["Al", 0.2074, 0.266, 0.793], ["O", 0.9478, 0.2712, 0.4901], ["B", 0.6973, 0.584, 0.0618], ["O", 0.0773, 0.7864, 0.0335], ["O", 0.6315, 0.1722, 0.1813], ["O", 0.7451, 0.603, 0.163], ["O", 0.7926, 0.0204, 0.75], ["O", 0.4586, 0.404, 0.6724], ["O", 0.1943, 0.4145, 0.8114], ["O", 0.901, 0.7393, 0.6825], ["O", 0.348, 0.6183, 0.3468], ["Al", 0.8445, 0.0194, 0.614], ["Al", 0.4313, 0.0786, 0.4754], ["O", 0.5112, 0.2005, 0.5084], ["B", 0.7281, 0.9317, 0.7724], ["Al", 0.2317, 0.9296, 0.5804], ["B", 0.3722, 0.4828, 0.6516], ["B", 0.8606, 0.4553, 0.6045], ["B", 0.9277, 0.4077, 0.2112]]}, "structure_after_r2scan": {"lattice_angstrom": [[11.886, 0.013, -0.226], [0.013, 12.211, 0.167], [-0.226, 0.167, 11.875]], "sites_fractional": [["O", 0.6536, 0.3148, 0.6007], ["O", 0.7, 0.7092, 0.3699], ["O", 0.2171, 0.0189, 0.1669], ["O", 0.8597, 0.6096, 0.3294], ["Al", 0.6509, 0.9249, 0.5493], ["O", 0.1434, 0.9582, 0.7085], ["O", 0.2407, 0.7826, 0.8374], ["O", 0.9775, 0.0807, 0.6122], ["O", 0.2105, 0.1185, 0.8359], ["Al", 0.9837, 0.6482, 0.5933], ["B", 0.4442, 0.4332, 0.0323], ["B", 0.3911, 0.7193, 0.3463], ["B", 0.0901, 0.4924, 0.1511], ["B", 0.6969, 0.3635, 0.6894], ["Al", 0.7734, 0.4659, 0.8401], ["Al", 0.5219, 0.609, 0.8947], ["O", 0.1477, 0.5897, 0.1379], ["O", 0.9966, 0.089, 0.8544], ["Al", 0.8354, 0.3372, 0.427], ["Al", 0.0511, 0.198, 0.5422], ["O", 0.9499, 0.5151, 0.626], ["O", 0.1769, 0.9624, 0.4436], ["O", 0.4912, 0.4282, 0.4276], ["O", 0.7764, 0.6074, 0.7966], ["Al", 0.0806, 0.0897, 0.7342], ["B", 0.2248, 0.0753, 0.4468], ["O", 0.5145, 0.9976, 0.5777], ["O", 0.6148, 0.6307, 0.0091], ["O", 0.7057, 0.7114, 0.6338], ["O", 0.3103, 0.4807, 0.543], ["O", 0.2632, 0.8004, 0.591], ["Al", 0.593, 0.2589, 0.0616], ["O", 0.9895, 0.005, 0.1043], ["O", 0.5603, 0.0849, 0.3542], ["B", 0.0116, 0.7615, 0.9487], ["B", 0.2519, 0.0501, 0.9231], ["O", 0.7386, 0.4834, 0.992], ["B", 0.5383, 0.0003, 0.6938], ["O", 0.8595, 0.6972, 0.5014], ["O", 0.2631, 0.2439, 0.1987], ["Al", 0.8693, 0.7337, 0.8219], ["B", 0.8117, 0.7597, 0.5988], ["O", 0.5074, 0.7077, 0.3425], ["O", 0.0778, 0.2657, 0.8962], ["O", 0.2738, 0.4092, 0.3184], ["O", 0.2277, 0.5923, 0.8858], ["Al", 0.998, 0.3403, 0.9916], ["O", 0.7378, 0.3031, 0.0809], ["B", 0.2722, 0.3248, 0.2614], ["O", 0.301, 0.0591, 0.5622], ["O", 0.9474, 0.6712, 0.9375], ["O", 0.1808, 0.9635, 0.9539], ["B", 0.5447, 0.1176, 0.2433], ["O", 0.4498, 0.1106, 0.1813], ["B", 0.2488, 0.5084, 0.8041], ["O", 0.9746, 0.1892, 0.0304], ["O", 0.3648, 0.2663, 0.8157], ["Al", 0.4933, 0.3518, 0.8204], ["O", 0.1248, 0.2214, 0.6758], ["O", 0.3387, 0.8181, 0.3423], ["Al", 0.3639, 0.4948, 0.4067], ["Al", 0.3116, 0.1033, 0.2216], ["O", 0.9073, 0.4041, 0.0969], ["O", 0.5078, 0.3657, 0.0976], ["O", 0.6268, 0.9238, 0.7133], ["O", 0.5797, 0.6236, 0.7627], ["O", 0.6461, 0.3847, 0.7903], ["B", 0.2982, 0.6972, 0.8733], ["Al", 0.2209, 0.523, 0.0185], ["O", 0.8745, 0.1391, 0.1939], ["O", 0.3221, 0.0913, 0.3715], ["Al", 0.1967, 0.842, 0.3617], ["B", 0.1764, 0.7331, 0.5561], ["O", 0.8585, 0.3562, 0.2781], ["O", 0.758, 0.8254, 0.8368], ["O", 0.9337, 0.6766, 0.1647], ["B", 0.5976, 0.7601, 0.3872], ["B", 0.9437, 0.1027, 0.1164], ["O", 0.7975, 0.876, 0.5718], ["Al", 0.4359, 0.1431, 0.8694], ["Al", 0.1203, 0.936, 0.1054], ["Al", 0.1402, 0.8809, 0.8356], ["O", 0.1217, 0.8326, 0.2307], ["O", 0.3576, 0.0653, 0.9623], ["O", 0.123, 0.6651, 0.6296], ["O", 0.4038, 0.6866, 0.9087], ["B", 0.8013, 0.6711, 0.4012], ["O", 0.0288, 0.459, 0.2391], ["O", 0.3297, 0.5333, 0.7324], ["O", 0.1294, 0.7441, 0.4484], ["Al", 0.6428, 0.159, 0.4557], ["B", 0.8475, 0.6284, 0.2143], ["O", 0.148, 0.1591, 0.4468], ["Al", 0.7697, 0.2303, 0.2257], ["B", 0.8027, 0.3852, 0.0281], ["O", 0.492, 0.0625, 0.7678], ["O", 0.8042, 0.4105, 0.697], ["O", 0.0033, 0.8328, 0.8565], ["B", 0.0178, 0.169, 0.9222], ["O", 0.8014, 0.4525, 0.4993], ["B", 0.6825, 0.6511, 0.7285], ["O", 0.3465, 0.4751, 0.0659], ["O", 0.8614, 0.3662, 0.9191], ["O", 0.5927, 0.854, 0.4417], ["O", 0.5454, 0.2316, 0.9228], ["O", 0.1082, 0.429, 0.0556], ["O", 0.7228, 0.0612, 0.5351], ["O", 0.7319, 0.2416, 0.3757], ["O", 0.4783, 0.4624, 0.9187], ["Al", 0.0695, 0.7175, 0.1671], ["Al", 0.5165, 0.3444, 0.5408], ["Al", 0.2069, 0.2678, 0.7982], ["O", 0.948, 0.2838, 0.4963], ["B", 0.701, 0.5749, 0.0548], ["O", 0.0824, 0.7896, 0.0369], ["O", 0.6318, 0.1716, 0.1843], ["O", 0.755, 0.5895, 0.156], ["O", 0.8052, 0.0014, 0.7552], ["O", 0.4541, 0.3988, 0.6676], ["O", 0.1981, 0.4137, 0.8238], ["O", 0.9066, 0.7396, 0.679], ["O", 0.3334, 0.6229, 0.3507], ["Al", 0.8465, 0.0151, 0.6166], ["Al", 0.4267, 0.0838, 0.484], ["O", 0.5066, 0.2047, 0.5072], ["B", 0.7354, 0.9183, 0.778], ["Al", 0.2272, 0.9359, 0.5895], ["B", 0.362, 0.4712, 0.6423], ["B", 0.8574, 0.4603, 0.599], ["B", 0.93, 0.4067, 0.2115]]}, "run_times": ["r²SCAN and HSE06 on the channel's crystal in our DFT code (8 atoms): 8 s on 16 vCPUs (Intel Xeon).", "melt, quench and vibrations of the glass with PET-MAD, 6 runs (130 atoms): 977 to 2,703 s each on 4 vCPUs (AMD EPYC, Intel Xeon).", "r²SCAN relaxation of the glass in our DFT code, 6 runs (130 atoms): 220 to 573 s each on 16 vCPUs (AMD EPYC, Intel Xeon).", "levels of the glass in our DFT code, once with HSE06 and twice with dielectric-dependent PBE0, 6 runs (130 atoms): 246 to 554 s each on 16 vCPUs (AMD EPYC, Intel Xeon).", "melt and quench of the insulator on the channel with PET-MAD, 10 runs (300 atoms): 1,374 to 2,639 s each on 16 vCPUs (AMD EPYC, Intel Xeon).", "r²SCAN relaxation of the stack in our DFT code, 10 runs (396 atoms): 157 to 481 s each on 16 vCPUs (AMD EPYC, Intel Xeon)."]}